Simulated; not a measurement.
{"formula": "KLuGeS3", "space_group": "P2_1/m", "property": "band gap", "method": {"name": "HSE06, without phonons or spin–orbit coupling, but for the values that name the coupling", "program": "dft", "known_error": "In our tests on 150 semiconductors to which it gave 1 to 4 eV, HSE06 missed the measured gap by 0.3 eV on average, and was up to about 1 eV too narrow in ionic ones."}, "notes": ["HSE06's band edges were sought on its k-mesh, at points where the ground state's bands lie at or near their edges, and where its own levels pointed to a narrower gap. So a place that symmetry doesn't fix is usually taken from those bands, and is only rough.", "Coordinates of k are in the reciprocal axes of the conventional cell."], "values": {"band_gap_eV": 1.74, "gap_type": "indirect", "valence_top_at": "near k = (0.5, 0.11, −0.5)", "conduction_bottom_at": "Γ", "least_direct_gap_eV": 1.85, "least_direct_gap_at": "Γ", "band_gap_with_spin_orbit_eV": 1.73}, "structure": {"cell": {"a": 8.083, "b": 3.811, "c": 10.443, "beta": 108.72}, "sites": [["K", "2e", 0.2307, 0.25, 0.2738], ["Lu", "2e", 0.6353, 0.25, 0.1538], ["Ge", "2e", 0.135, 0.25, 0.5595], ["S", "2e", 0.1142, 0.25, 0.7753], ["S", "2e", 0.6045, 0.25, 0.8951], ["S", "2e", 0.6611, 0.25, 0.4185]], "relaxed_in": "r²SCAN+rVV10", "starting_structure": "a calculated one from the Open Quantum Materials Database"}, "ground_state": {"method": "r²SCAN+rVV10", "program": "dft", "energy_above_hull_meV_per_atom": 35, "band_gap_eV": 1.38, "magnetic_order": "none"}, "notes_on_the_results": {"notes": ["The gap with spin–orbit coupling is HSE06's, less the 0.01 eV that the coupling takes from the gap in r²SCAN on this structure."]}, "run_times": {"this_property": ["HSE06 single point with band energies (12 atoms, 48 k-points, bands at 5 k-points): 26 s on 16 vCPUs (AMD EPYC).", "r²SCAN single point, 2 runs (12 atoms): 8 s (36 k-points) and 12 s (120 k-points) on 4 vCPUs (AMD EPYC).", "r²SCAN single point with band energies, 2 runs (12 atoms, 36 k-points): 12 s (bands at 89 k-points) and 13 s (bands at 62 k-points) on 16 vCPUs (AMD EPYC).", "r²SCAN+SOC single point with band energies (12 atoms, 36 k-points, with a search for the band edges over many further k-points): 18 s on 16 vCPUs (AMD EPYC).", "Together these used 20 vCPU-minutes.", "Of these, the runs added for a study of the band edges with spin–orbit coupling (methods run: r²SCAN, r²SCAN+SOC) used 13 vCPU-minutes.", "A calculation may also rest on runs that weren't added for it."]}}